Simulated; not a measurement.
{"formula": "Cu9Ga4", "space_group": "P-43m", "property": "dilute substitutional solute", "of": {"solute": "Al"}, "method": {"name": "r²SCAN supercell, relaxed in a fixed cell and corrected for its strain", "program": "dft", "known_error": "In pure non-magnetic metals, plain r²SCAN missed 22 measured heats of solution by 0.13 eV on average and up to 0.5, 32 changes of volume by 0.6 Å³ and up to 3.8, with transition metals' the worst, and 18 bindings with a vacancy by 0.07 eV and up to 0.2, and all three heats at saturation were 0.3 to 0.7 eV too high; no compound was checked."}, "notes": ["An element's sites are numbered in the order in which the structure lists them."], "structure": {"cell": {"a": 8.651}, "sites": [["Cu", "4e", 0.1047, 0.1047, 0.1047], ["Cu", "4e", 0.33, 0.33, 0.33], ["Cu", "4e", 0.826, 0.826, 0.826], ["Cu", "6f", 0.3554, 0, 0], ["Cu", "6g", 0.1444, 0.5, 0.5], ["Cu", "12i", 0.183, 0.183, 0.5299], ["Ga", "4e", 0.6227, 0.6227, 0.6227], ["Ga", "12i", 0.3091, 0.3091, 0.0343]], "relaxed_in": "r²SCAN", "starting_structure": "a calculated one from the Materials Project"}, "values": {"replaces": "Cu", "site": ["Cu", "4e", 0.1047, 0.1047, 0.1047], "heat_of_solution_from_its_element_eV": -0.64, "chemical_potential_of_the_replaced_atom_for_that_heat_from_its_element_eV": -0.11, "heat_of_solution_at_saturation_eV": -0.14, "change_of_volume_Å3_per_solute_atom": 2.5}, "ground_state": {"method": "r²SCAN", "program": "dft", "energy_above_hull_meV_per_atom": 0, "magnetic_order": "none"}, "notes_on_the_results": {"notes": ["One atom of Al took the place of one of Cu or Ga in a supercell of 104 atoms that repeats every 12.2 Å, and the atoms were relaxed in the fixed cell. Each of eight unlike sites was calculated.", "Its heat of solution on Cu1 is −0.64 eV, counted from fcc Al (space group Fm-3m), so dissolving it gives off heat. That is for the growth of the host that favours the solute most, with a chemical potential, counted from the element at 0 K, of −0.11 eV for Cu, in equilibrium with solid Cu₁₀Ga₇ (structure by analogy). The heat would be −0.62 eV on Ga2, −0.59 eV on Ga1, −0.53 eV on Cu4, −0.12 eV on Cu3, −0.07 eV on Cu6, 0.22 eV on Cu5 and 0.32 eV on Cu2, in the growth that favours each. So those differences needn't be site preferences. The Al prefers the site of Cu1 to that of Ga2 by 0.16 eV where the host is grown poorest in Cu, and the site of Ga2 to that of Cu1 by 0.05 eV where it is poorest in Ga. At saturation the heat on Cu1 is −0.14 eV, with chemical potentials, counted from the elements at 0 K, of −0.50 eV for Al and −0.11 eV for Cu, in equilibrium with solid Cu₁₀Ga₇ (structure by analogy) and solid Cu₉Al₄ from the Materials Project. That heat depends on how stable solid Cu₁₀Ga₇ really is, for which only a predicted structure was used. With little or no cost even then, it may dissolve far beyond the dilute limit, or form a compound that isn't listed.", "With the Al on Cu1, relaxing moves the nearest atoms: 9 Cu by 0.01 Å outwards on average; 3 Ga by 0.09 Å outwards. The Al ends 0.15 Å off the site, and as nearest neighbours has 9 Cu at 2.51 Å and 3 Ga at 2.76 Å. By the cell's stress and the host's bulk modulus, each atom of Al would swell the crystal by 2.5 Å³, or 20% of a mean atom's volume. This state has no moments, and no run started with one on the solute.", "On Ga2 the Al would change the volume by −0.3 Å³, and has 11 Cu at 2.45 to 2.77 Å. On Ga1 it would change the volume by −0.5 Å³, and has 9 Cu at 2.51 to 2.60 Å and 3 Ga at 2.97 Å. On Cu4 it would change the volume by +2.9 Å³, and has 9 Cu at 2.46 to 2.68 Å and 4 Ga at 2.83 Å. On Cu3 it would change the volume by +3.6 Å³, and has 9 Cu at 2.50 to 2.61 Å and 3 Ga at 2.55 Å.", "No site between the atoms was calculated. Each cell was relaxed again after the Al had been pushed 0.3 Å off its place, so that no symmetry could hold it. That gained no more than 0.02 eV. A lower form may still have been missed. Zero-point motion and the entropy of vibrations are left out."]}, "run_times": {"this_property": ["Choice of a supercell: 3 s on 16 vCPUs (Intel Xeon).", "r²SCAN single point, 19 runs: from 81 s (52 atoms, 250 k-points) to 19 min (104 atoms, 5×5×5 k-mesh) on 16 vCPUs (Intel Xeon), summing to 1.9 h.", "r²SCAN relaxation in a fixed cell, 24 runs (104 atoms, 16 k-points): from 74 s (5 steps) to 7.8 min (4 steps) on 16 vCPUs (Intel Xeon), summing to 89 min.", "Together these used 54 vCPU-hours.", "Its runs, timed or not, include those on the perfect crystal, but not any shared ones behind its elements' energies and its competing phases."]}}